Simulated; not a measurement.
{"formula": "Ba3CaSn2O6", "space_group": "P-3m1", "property": "relaxed structure and formation energy", "method": {"name": "r²SCAN", "program": "dft", "known_error": "On oxides and halides in our tests, it missed measured formation enthalpies by 0.07 eV per atom and volumes by 1% on average. Its competing phases and elements may have used any of our builds. Put on one zero, their energies agreed within 0.13 meV per atom in nine of ten, but about one magnetic run in fifty ended in another state."}, "notes": ["The values with spin–orbit coupling rest on a further run, with no atom moved. All the others leave it out.", "The hull is built from a list of measured and predicted phases of these elements, in the same method. Most of those were relaxed by a learned potential and then loosely by DFT, which in a few left the potential's cell as it was.", "A label such as Ba1 counts that element's sites, in the structure's order.", "The formation energy is relative to bcc Ba, fcc Ca, grey Sn and O₂ molecules.", "Our list of phases has no other structure of this formula, so none was compared.", "The gap in r²SCAN is typically 20 to 30% too narrow, by our tests."], "caution": "Some of these results are doubtful; see the notes after them.", "structure": {"cell": {"a": 6.116, "c": 7.067}, "sites": [["Ba", "1a", 0, 0, 0], ["Ba", "2d", "1/3", "2/3", 0.3766], ["Ca", "1b", 0, 0, 0.5], ["Sn", "2d", "1/3", "2/3", 0.8531], ["O", "6i", 0.1731, 0.8269, 0.6963]], "relaxed_in": "r²SCAN", "before_relaxation": {"source": "a calculated one from the Alexandria database", "space_group": "P-3m1", "cell": {"a": 6.204, "c": 7.123}, "sites": [["Ba", "1a", 0, 0, 0], ["Ba", "2d", "1/3", "2/3", 0.3758], ["Ca", "1b", 0, 0, 0.5], ["Sn", "2d", "1/3", "2/3", 0.8534], ["O", "6i", 0.1727, 0.8273, 0.6964]]}}, "values": {"formation_energy_eV_per_atom": -2.538, "energy_above_hull_meV_per_atom": 0, "cohesive_energy_eV_per_atom": 5.18, "band_gap_eV": 2.16, "gap_is_direct": false, "least_direct_gap_eV": 2.45, "density_g_per_cm3": 5.7, "volume_Å3_per_atom": 19.08, "magnetic_order": "none", "formation_energy_with_spin_orbit_eV_per_atom": -2.536, "band_gap_with_spin_orbit_eV": 2.16, "least_direct_gap_with_spin_orbit_eV": 2.43, "dimensions_of_bonding": 3, "is_polar": false, "nearest_neighbours_Å": {"Sn–O": 2.03, "Ca–O": 2.3, "Ba–O": 2.82}, "neighbours": {"Ba1": "6 O at 2.82 Å", "Ba2": "9 O (3 at 2.83 and 6 at 3.10 Å)", "Ca": "6 O at 2.30 Å [CaO₆ octahedron]", "Sn": "3 O at 2.03 Å [SnO₃ trigonal pyramid]", "O": "1 Sn at 2.03 Å, 1 Ca at 2.30 Å and 4 Ba (1 at 2.82, 1 at 2.83 and 2 at 3.10 Å)"}, "shortest_distances_of_other_pairs_Å": {"Ba–Sn": 3.37, "Ba–Ca": 3.53, "Ba–Ba": 3.94}, "lowest_mixture_of_other_formulas": [{"formula": "Ba2SnO4", "space_group": "I4/mmm", "share_of_atoms": 0.7, "formation_energy_eV_per_atom": -2.612, "structure_is_from": "the Materials Project"}, {"formula": "CaO", "space_group": "Fm-3m", "share_of_atoms": 0.167, "formation_energy_eV_per_atom": -3.219, "structure_is_from": "the Materials Project"}, {"formula": "BaSn2", "space_group": "P-3m1", "share_of_atoms": 0.1, "formation_energy_eV_per_atom": -0.696, "structure_is_from": "the Materials Project"}, {"formula": "BaO", "space_group": "Fm-3m", "share_of_atoms": 0.033, "formation_energy_eV_per_atom": -2.759, "structure_is_from": "the Materials Project"}], "energy_above_that_mixture_meV_per_atom": -12}, "notes_on_the_results": {"notes": ["A learned potential took the relaxation's first steps, and DFT finished it. Its relaxation looked for no distortion of lower symmetry, except any that an order of spins or orbitals brings. A separate calculation of its harmonic phonons, in the same method, gave an imaginary mode. That may mean that the crystal would distort at 0 K. These values are for the structure as given.", "Through its 6 O, Ba1 shares faces with 2 Ca, edges with 6 Ba, and corners with 6 Ba (Ba–O–Ba 176°) and 6 Sn. Through its 9 O, Ba2 shares faces with 3 Ba, 3 Ca and 1 Sn, edges with 3 Ba and 3 Sn, and corners with 9 Ba. Through its 6 O, Ca shares faces with 8 Ba, and corners with 6 Sn. Through its 3 O, Sn shares a face with 1 Ba, edges with 3 Ba, and corners with 3 Ba and 3 Ca.", "The relaxed crystal is itself among the listed phases, one from Alexandria.", "No moments survive from a start with parallel spins.", "The band gap is indirect, from Γ to K. The least direct gap lies at Γ."]}, "run_times": {"relaxation_and_ground_state": ["The learned potential PET-MAD, first guess at the structure, which DFT may not use (12 atoms): 11 s on 4 vCPUs (AMD EPYC).", "r²SCAN single point, 3 runs (12 atoms): from 4 s (36 k-points) to 11 s (180 k-points) on 4 vCPUs, summing to 22 s.", "r²SCAN relaxation (12 atoms, 4×4×4 k-mesh, 5 steps): 6 s on 16 vCPUs (Intel Xeon).", "r²SCAN single point with band energies, 2 runs (12 atoms, 4×4×4 k-mesh): 16 s (bands at 8 k-points) and 17 s (bands at 39 k-points) on 4 vCPUs (Intel Xeon).", "r²SCAN+SOC single point with band energies (12 atoms, 36 k-points, bands at 9 k-points): 11 s on 4 vCPUs (AMD EPYC 9R45).", "Together these used 6.7 vCPU-minutes."]}}